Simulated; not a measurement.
{"formula": "Rb4Cu2SbP", "space_group": "Amm2", "property": "spin–orbit splittings at the band edges", "method": {"name": "r²SCAN with spin–orbit coupling", "program": "dft", "known_error": "In our tests on 11 semiconductors with no atom heavier than tellurium, r²SCAN's split-off energies were typically 5% under the measured ones (in Carrier and Wei, arXiv:cond-mat/0403409), while its gaps are usually too narrow, and its spin splittings have had only one test against measurement (Sakano et al., arXiv:1205.3005)."}, "notes": ["The bands, and so the gap, were made self-consistent with spin–orbit coupling, with no atom moved.", "The remaining notes are on the crystal's structure and ground state.", "The gap in r²SCAN+rVV10 is typically 20 to 30% too narrow, by our tests."], "values": {"r²SCAN_gap_without_the_coupling_eV": 1.34, "r²SCAN_gap_with_the_coupling_eV": 1.33, "valence_top_at": "Γ", "conduction_bottom_at": "Γ", "valence_spin_splitting_meV": 0, "valence_spin_splitting_coefficient_α_eV_Å": "under 0.05", "conduction_spin_splitting_meV": 0, "conduction_spin_splitting_coefficient_α_eV_Å": 0.11}, "structure": {"cell": {"a": 6.336, "b": 10.671, "c": 7.551}, "sites": [["Rb", "4d", 0, 0.1591, 0], ["Rb", "4e", 0.5, 0.1724, 0.3151], ["Cu", "4c", 0.2926, 0, 0.6855], ["Sb", "2a", 0, 0, 0.4594], ["P", "2b", 0.5, 0, 0.9186]], "relaxed_in": "r²SCAN+rVV10", "starting_structure": "a calculated one from the Open Quantum Materials Database"}, "ground_state": {"method": "r²SCAN+rVV10", "program": "dft", "energy_above_hull_meV_per_atom": 26, "magnetic_order": "none"}, "notes_on_the_results": {"notes": ["Without the coupling, neither edge is a threefold level that lies clear of the other bands, so no split-off energy is given.", "Spins at the valence edge: the band's two branches lie within 1 meV of each other. Near Γ they have no splitting that is linear in k, or one with a coefficient under 0.05 eV Å. The fit gives about 0.019, which is too small to be resolved here.", "Spins at the conduction edge: the band's two branches lie within 1 meV of each other. Near Γ they part by 2αk, with a linear coefficient α of 0.11 eV Å along [1 0 0] and next to nothing across it. The spins keep mostly to one axis, along [0 1 0]. Their component along it makes up 93% of their squared length, with each direction of k weighted by its splitting squared. Rashba's pattern makes up 25% of the spins' squared length, with the same weights."]}, "run_times": {"this_property": ["r²SCAN single point, 2 runs (8 atoms): 10 s (36 k-points) and 19 s (150 k-points) on 4 vCPUs (Intel Xeon).", "r²SCAN single point with band energies, 2 runs (8 atoms, 36 k-points): 17 s (bands at 14 k-points) and 25 s (bands at 56 k-points) on 4 vCPUs (Intel Xeon).", "r²SCAN+SOC single point with band energies (8 atoms, 36 k-points, with a search for the band edges over many further k-points): 32 s on 16 vCPUs (Intel Xeon).", "Together these used 13 vCPU-minutes."]}}